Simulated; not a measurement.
{"formula": "WFe5Al2", "space_group": "I4/mmm", "property": "magnetic moments under pressure", "method": {"name": "r²SCAN, from cells of slightly less and more volume with the shape and atoms relaxed, at 0 K", "program": "dft", "known_error": "In our tests of r²SCAN on three strongly magnetic metals, the net moment's fall with pressure was within 12% of the measured one in two of them, but three times too small in YFe₂, and in 29 crystals whose d ln m/d ln V was 1 or more, another meta-GGA found no magnetic order in half, and typically differed by a factor of two in the rest."}, "notes": ["The values leave out spin–orbit coupling.", "The remaining notes are on the crystal's structure and ground state.", "r²SCAN puts the magnetic metals Cr, Fe and Co too low in energy beside many of their compounds, so one that has been made can seem unstable, most of all where that element is among its competing phases.", "r²SCAN can give a metal moments that are too large, or that the real one lacks, and can choose the wrong order."], "caution": "The crystal's structure or ground state is in some doubt; see the notes after the results.", "structure": {"cell": {"a": 4.206, "c": 11.44}, "sites": [["W", "2a", 0, 0, 0], ["Fe", "2b", 0, 0, 0.5], ["Fe", "8g", 0, 0.5, 0.1238], ["Al", "4e", 0, 0, 0.2513]], "relaxed_in": "r²SCAN", "starting_structure": "a calculated one from the Alexandria database"}, "values": {"log_moment_slope_with_log_volume": 1.74, "hydrostatic_bulk_modulus_GPa": 129}, "ground_state": {"method": "r²SCAN", "program": "dft", "energy_above_hull_meV_per_atom": 148, "magnetic_order": "antiferromagnetic", "kind_of_order_is_decided_in_this_method": false}, "notes_on_the_results": {"notes": ["With 2% less and more volume (steps of 0.02 in ln V), and the shape and atoms relaxed, in the same magnetic order, the pressure changes by +2.53 and −2.64 GPa, which is a bulk modulus of 129 GPa. Each 1% of volume changes a by 0.48% and c by 0.04%.", "The integral of the spin density's size, which is 1.66 μB per atom, changes by −3.85% when squeezed and by +3.12% when stretched, so d ln m/d ln V is 1.74.", "The remaining notes are on the crystal's structure and ground state.", "The magnetic order is undecided, since the lowest states are too close to rank with confidence.", "In its magnetic order, a distortion strains the crystal by up to 0.9% and shifts atoms by up to 0.03 Å, which is averaged out in the structure that is given."]}, "run_times": {"this_property": ["r²SCAN relaxation in a fixed cell, 9 runs (16 atoms, 480 k-points, spin-polarised): from 43 s (1 step) to 2.2 min (3 steps) on 16 vCPUs, summing to 12 min."]}}